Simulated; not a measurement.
{"formula": "Ba4Ta2O9", "space_group": "P6_3/m", "property": "electronic permittivity and Born charges", "method": {"name": "HSE06 perturbation theory, with the ions held, on the structure from r²SCAN", "program": "dft", "known_error": "In our tests of HSE06 on 19 crystals without moments, the electronic permittivity was typically 2% from the measured one, and at worst 35% too low."}, "notes": ["The indices and the reflectance, at normal incidence, hold well below the gap and above the vibrations, and the polarisability is by Clausius and Mossotti's relation. A single permittivity is a mean over directions, and the single index and the reflectance follow from the mean electronic permittivity. The principal indices are listed lowest first, and the birefringence is their spread.", "Tensors have x along a and y in the plane of a and b, and a Born tensor is that of the atom at its site's listed position, with a row for each direction of the field. An element's sites are numbered in the structure's order.", "The structure's stability wasn't tested in HSE06.", "The values leave out spin–orbit coupling.", "The remaining notes are on the crystal's structure and ground state.", "In a wide-gap oxide of Ti, V, Nb, Ta, Mo or W, the gap in r²SCAN is typically 0 to 15% below the measured edge of absorption, by our tests."], "structure": {"cell": {"a": 6.095, "c": 16.527}, "sites": [["Ba", "2a", 0, 0, 0.25], ["Ba", "2b", 0, 0, 0], ["Ba", "4f", "1/3", "2/3", 0.1336], ["Ta", "4f", "1/3", "2/3", 0.6596], ["O", "6h", 0.4738, 0.046, 0.25], ["O", "12i", 0.109, 0.3562, 0.6084]], "relaxed_in": "r²SCAN", "starting_structure": "a calculated one from the Materials Project"}, "values": {"electronic_permittivity": 3.46, "refractive_index": 1.86, "principal_refractive_indices": [1.792, 1.894, 1.894], "birefringence": 0.102, "reflectance_below_the_gap": 0.091, "electronic_polarisability_Å3_per_formula_unit": 28.6, "electronic_permittivity_tensor": [[3.59, 0, 0], [0, 3.59, 0], [0, 0, 3.21]], "born_charges_e": [{"site": "Ba1", "mean": 2.61, "tensor": [[2.98, 0.01, 0], [-0.01, 2.98, 0], [0, 0, 1.87]]}, {"site": "Ba2", "mean": 3.16, "tensor": [[2.69, 0.15, 0], [-0.15, 2.69, 0], [0, 0, 4.12]]}, {"site": "Ba3", "mean": 2.72, "tensor": [[3.08, -0.1, 0], [0.1, 3.08, 0], [0, 0, 2.01]]}, {"site": "Ta", "mean": 5.04, "tensor": [[5.34, 0.07, 0], [-0.07, 5.34, 0], [0, 0, 4.44]]}, {"site": "O1", "mean": -2.4, "tensor": [[-1.8, -0.26, 0], [-0.24, -3.04, 0], [0, 0, -2.36]]}, {"site": "O2", "mean": -2.35, "tensor": [[-1.84, -0.46, -0.13], [-0.43, -3.24, -1.0], [-0.08, -1.03, -1.97]]}]}, "ground_state": {"method": "r²SCAN", "program": "dft", "energy_above_hull_meV_per_atom": 0, "magnetic_order": "none"}, "run_times": {"this_property": ["HSE06 single point (30 atoms, 9 k-points): 60 s on 16 vCPUs (Intel Xeon).", "HSE06 DFPT permittivity and Born charges with their ground state (30 atoms, 9 k-points): 8.0 min on 16 vCPUs (Intel Xeon).", "Together these used 2.4 vCPU-hours."]}}